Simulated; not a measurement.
{"formula": "C9H16ClNO5", "space_group": "P-1", "property": "refractive index and optical absorption", "method": {"name": "r²SCAN+rVV10 by independent particles, moved to HSE06's gap, without excitons, local fields, phonons or spin–orbit coupling", "program": "dft", "known_error": "In our tests on three crystals of molecules or rare-gas atoms the refractive index was 6 to 9% too high, partly because their relaxed cells are denser than the measured ones."}, "notes": ["Local fields, which are strong in a molecule or a molecular ion, would lower the index most along its bonds, and can halve the birefringence, though they hardly changed a carbonate's.", "The onsets rest on HSE06's gap, which is too narrow in such crystals, and leave out excitons, which lower a real edge and so take back much of that error, or reverse it. In our two tests, that gap lay 0.3 and 0.4 eV above the measured edge of absorption.", "Coordinates of k are in the reciprocal axes of the conventional cell.", "The remaining notes are on the crystal's structure and ground state.", "In a crystal of molecules, the gap in r²SCAN+rVV10 was typically 35 to 45% narrower than by G₀W₀ in our tests."], "structure": {"cell": {"a": 5.259, "b": 10.826, "c": 11.111, "alpha": 113.93, "beta": 94.22, "gamma": 99.14}, "sites": [["C", "2i", 0.0083, 0.1915, 0.1918], ["C", "2i", 0.1149, 0.3278, 0.0573], ["C", "2i", 0.1454, 0.2634, 0.3362], ["C", "2i", 0.159, 0.2233, 0.0943], ["C", "2i", 0.251, 0.3569, 0.9663], ["C", "2i", 0.3468, 0.1491, 0.0379], ["C", "2i", 0.3957, 0.2195, 0.3624], ["C", "2i", 0.4349, 0.2801, 0.9099], ["C", "2i", 0.4843, 0.1766, 0.9466], ["H", "2i", 0.0315, 0.6137, 0.9007], ["H", "2i", 0.0342, 0.2642, 0.6644], ["H", "2i", 0.0331, 0.9191, 0.8343], ["H", "2i", 0.0114, 0.2401, 0.3984], ["H", "2i", 0.0459, 0.4498, 0.3553], ["H", "2i", 0.1788, 0.777, 0.8098], ["H", "2i", 0.138, 0.0514, 0.6438], ["H", "2i", 0.1975, 0.7999, 0.2876], ["H", "2i", 0.1766, 0.926, 0.5131], ["H", "2i", 0.213, 0.4374, 0.9375], ["H", "2i", 0.2535, 0.4638, 0.4844], ["H", "2i", 0.3619, 0.448, 0.3435], ["H", "2i", 0.383, 0.0673, 0.0652], ["H", "2i", 0.3709, 0.8815, 0.098], ["H", "2i", 0.4666, 0.9418, 0.6572], ["H", "2i", 0.4973, 0.3641, 0.7884], ["O", "2i", 0.0661, 0.8245, 0.3456], ["O", "2i", 0.226, 0.9738, 0.6104], ["O", "2i", 0.3649, 0.0853, 0.3171], ["O", "2i", 0.402, 0.6971, 0.5781], ["O", "2i", 0.4287, 0.698, 0.1817], ["N", "2i", 0.2046, 0.4156, 0.3823], ["Cl", "2i", 0.2666, 0.4582, 0.691]], "relaxed_in": "r²SCAN+rVV10", "starting_structure": "a measured one from the Crystallography Open Database"}, "values": {"refractive_index_at_long_wavelengths": 1.67, "electronic_permittivity": 2.8, "refractive_index_at_589_nm": 1.7, "refractive_index_at_589_nm_by_polarisation": {"at 58° from c": 1.58, "at 40° from a": 1.75, "at 32° from c": 1.77}, "birefringence_at_long_wavelengths": 0.168, "birefringence_at_589_nm": 0.191, "abbe_number": 31, "onset_of_direct_absorption_at_1_per_μm_eV": 4.75, "onset_above_band_gap_eV": 0.0, "onset_of_direct_absorption_at_10_per_μm_eV": 4.82, "direct_absorption_at_589_nm_per_μm": 0, "efficiency_of_an_ideal_solar_cell_0.5_μm_thick_by_direct_absorption_percent": 0.0}, "ground_state": {"method": "r²SCAN+rVV10", "program": "dft", "energy_above_hull_meV_per_atom": 124, "magnetic_order": "none"}, "notes_on_the_results": {"notes": ["Every transition is moved up by 0.82 eV, which makes the least direct gap 4.75 eV, as in HSE06. That is also its band gap.", "The transition across r²SCAN+rVV10's least direct gap, at the zone-boundary point k = (0.5, −0.5, 0), is weak: its Kane energy 2|p|²/m is 0.98 eV, as a mean over polarisations. The first transition at that point whose mean Kane energy is 1 eV or more lies 0.63 eV higher. But absorption is strong just above that gap, so the transition across the least direct gap doesn't describe the edge.", "Some polarisation reaches 1 per μm at 4.75 eV, and at 5.27 eV all of them do, a spread of 0.52 eV. The first polarisation lies at 37° from a and the last at 49° from a, 78° apart.", "Up to 12 eV, the mean ε₂, smoothed by 0.1 eV, has a peak of 3.2 at 5.7 eV."]}, "run_times": {"this_property": ["HSE06 single point with band energies (64 atoms, 12 k-points, bands at 4 k-points): 23 s on 32 vCPUs (AMD EPYC).", "r²SCAN+rVV10 single point with independent-particle optics (64 atoms, 40 k-points, 20-point k-mesh for the optics, 238 bands, k·p interpolation between the k-points): 97 s on 16 vCPUs (Intel Xeon).", "r²SCAN+rVV10 single point with independent-particle optics (64 atoms, 40 k-points, 1 k-point for the optics, 93 empty bands): 51 s on 16 vCPUs (Intel Xeon).", "Together these used 52 vCPU-minutes."]}}